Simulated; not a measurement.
{"formula": "TaMn4Ir", "space_group": "F-43m", "property": "magnetic ground state among collinear orders", "method": {"name": "r²SCAN", "program": "dft", "known_error": "On metals of V to Ni other than oxides and halides in our tests, it told rightly whether a magnet has a net moment or is an antiferromagnet in 82 of 96, made strong magnets' net moments 14% too large on average, and gave moments to 13 of 22 that have no magnetic order. Its competing phases and elements may have used any of our builds. Put on one zero, their energies agreed within 0.13 meV per atom in nine of ten, but about one magnetic run in fifty ended in another state."}, "notes": ["The moments are spins alone, and a site's is that within a sphere whose radius is about 0.4 of its atom's shortest bond.", "The values with spin–orbit coupling rest on a further run, with no atom moved and the spins started along c. All the others leave it out.", "Plain r²SCAN's moments in the antiferromagnetic metals that we tested were about right where the measured ones are large, but 1 to 2 μB too high where those are about 2 μB or less. Plain r²SCAN also gives moments, small or large, to many metals that have no magnetic order."], "caution": "Some of these results are doubtful; see the notes after them.", "values": {"magnetic_order": "antiferromagnetic", "kind_of_order_is_decided_in_this_method": true, "net_moment_μB_per_formula_unit": 0.0, "site_moments_μB": {"Mn": [2.84, -2.84], "Ir": [0.24, -0.24]}, "with_spin_orbit": {"sizes_of_spin_moments_μB": {"Mn": 2.81, "Ir": 0.23}}, "without_it_on_the_same_k_points": {"sizes_of_spin_moments_μB": {"Mn": 2.83, "Ir": 0.24}}, "list_of_orders": [{"order": "spins opposed in 2/3 of the Mn–Mn pairs at 2.39 Å, 2/3 at 2.42 Å and 2/3 at 4.17 Å", "energy_meV_per_magnetic_atom": -177}, {"order": "the ground state's order (spins opposed in 2/3 of the Mn–Mn pairs at 2.39 Å, none at 2.42 Å and 2/3 at 4.17 Å)", "energy_meV_per_magnetic_atom": -170}, {"order": "spins opposed in half of the Mn–Mn pairs at 2.39 Å, none at 2.42 Å and half at 4.17 Å", "energy_meV_per_magnetic_atom": -142}, {"order": "spins opposed in half of the Mn–Mn pairs at 2.39 Å, half at 2.42 Å and half at 4.17 Å", "energy_meV_per_magnetic_atom": -121}, {"order": "parallel spins", "energy_meV_per_magnetic_atom": 0}]}, "structure": {"cell": {"a": 6.879}, "sites": [["Ta", "4a", 0, 0, 0], ["Mn", "16e", 0.6234, 0.6234, 0.6234], ["Ir", "4c", 0.25, 0.25, 0.25]], "relaxed_in": "r²SCAN", "starting_structure": "a calculated one from the Alexandria database"}, "ground_state": {"method": "r²SCAN", "program": "dft", "energy_above_hull_meV_per_atom": 174}, "notes_on_the_results": {"notes": ["By their coarse meshes of k-points, the list's energies can be several meV off.", "Spins are opposed in 2/3 of the Mn–Mn pairs at 2.40 Å and in none at 2.46 Å. The spins form (100) layers 1.7 Å apart, two up and two down.", "This is the lowest state found from 15 collinear starts. The list's distances and energies, per Mn, are from rougher runs with fewer k-points, on the structure relaxed from parallel spins. With the two compared states relaxed and with the full k-points, this state lies 197 meV per Mn below parallel spins. The order that is lowest in the list ends 10.9 meV per Mn above this one. The list leaves out further states, from −110 up.", "In its magnetic order, a distortion strains the crystal by up to 1.1% and shifts atoms by up to 0.05 Å, which is averaged out in the structure that is given."]}}